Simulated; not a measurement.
{"formula": "Co2GeP", "space_group": "P2_1/c", "property": "Bader charges", "method": {"name": "r²SCAN, with Bader's analysis of the density", "program": "our DFT code", "known_error": "In our tests on over 100 crystals, our DFT code's and VASP's mean charges of an element differed by 0.01 e in the median, and by about 0.3 e at most, in perchlorates, where our DFT code's match a calculation with all the electrons."}, "notes": ["Sites are numbered by element in the order of the structure's list, and are given only where an element's atoms differ by 0.05 e or more.", "A Bader charge is not an oxidation state: in a salt it's usually smaller, and in an alloy it also counts how the atoms share the space.", "Our own script averages the atoms' charges, and gives any maximum of the density on a bond between two like atoms of a non-metal or metalloid to those atoms.", "Electrons between the atoms, as in an electride, count as an atom's unless the density has a maximum there."], "structure": {"cell": {"a": 6.582, "b": 5.726, "c": 5.067, "beta": 90.08}, "sites": [["Co", "4e", 0.0992, 0.2024, 0.497], ["Co", "4e", 0.3415, 0.7036, 0.0005], ["Ge", "4e", 0.3812, 0.0958, 0.1992], ["P", "4e", 0.1253, 0.5647, 0.3097]], "relaxed_in": "r²SCAN", "starting_structure": "a calculated one from the Alexandria database"}, "values": {"mean_charges_e": {"Co": 0.04, "Ge": 0.22, "P": -0.3}, "charges_of_unlike_sites_e": {"Co1": 0.11, "Co2": -0.03}, "mean_basin_volumes_Å3": {"Co": 10.4, "Ge": 13.8, "P": 13.1}}, "ground_state": {"method": "r²SCAN", "program": "our DFT code", "energy_above_hull_meV_per_atom": 0, "magnetic_order": "none"}, "run_times": {"this_property": ["Our DFT code, r²SCAN single point with Bader charges (16 atoms, 490 k-points): 31 s on 16 vCPUs (AMD EPYC)."]}}